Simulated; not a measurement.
{"formula": "MoPt2", "space_group": "Immm", "property": "surface energy and work function", "of": {"face": "(0 1 1)", "termination": "Pt, with Mo at 1.20 Å beneath it as cut"}, "method": {"name": "r²SCAN on a slab", "program": "dft", "known_error": "In our r²SCAN tests, work functions were 0.2 eV too low on average and up to 0.7 (37 faces of 16 crystals), and five elements' mean surface energies within 21% of measurement; compounds' are untested."}, "notes": ["The surface stress is rough: in our test on one face of a metal, it went from 0.8 to 1.9 N/m with the mesh and the thickness.", "The slab is bare and stoichiometric. A learned potential (PET-OMat) chose its cut and starting positions, from which r²SCAN relaxed it. A reconstruction may have been missed, and no other thickness was tried.", "The values leave out spin–orbit coupling."], "values": {"surface_energy_J_per_m2": 2.82, "work_function_eV": 5.35, "tensile_surface_stress_averaged_over_directions_N_per_m": 3.8, "outer_atoms_move_out_from_slab_middle_A": {"Pt": -0.06}}, "structure": {"cell": {"a": 2.761, "b": 3.952, "c": 8.308}, "sites": [["Mo", "2a", 0, 0, 0], ["Pt", "4i", 0, 0, 0.3367]], "relaxed_in": "r²SCAN", "starting_structure": "a calculated one from the Materials Project", "slab": {"atoms": 12, "thickness_A": 14.3, "surface_cell": {"a": 2.76, "b": 4.8, "gamma": 73.3}}}, "ground_state": {"method": "r²SCAN", "program": "dft", "energy_above_hull_meV_per_atom": 0, "magnetic_order": "none"}, "notes_on_the_results": {"notes": ["The cut breaks 31.5 Mo–Pt (2.77 Å) and 23.6 Pt–Pt (2.71 to 2.81 Å) bonds per nm², for the two new faces together."]}, "run_times": {"this_property": ["The learned potential PET-OMat, first guess at the structure, which DFT may not use (3 atoms): 7 s on 4 vCPUs (AMD EPYC).", "The learned potential PET-OMat, screening and relaxations of candidate slabs, 3 runs (at most 112 atoms): from 16 s (1 face) to 88 s (13 faces) on 16 vCPUs, summing to 2.0 min.", "r²SCAN relaxation in a fixed cell (21 atoms, 64 k-points, cell with vacuum, 6 steps): 12 s on one H100 GPU.", "r²SCAN relaxation in a fixed cell, 2 runs (12 atoms, cell with vacuum): 77 s (140 k-points, 3 steps) and 95 s (112 k-points, 5 steps) on 16 vCPUs (Intel Xeon).", "r²SCAN single point, 3 runs (cell with vacuum): from 24 s (12 atoms, 280 k-points) to 44 s (12 atoms, 240 k-points) on 16 vCPUs, summing to 1.8 min.", "r²SCAN single point, 3 runs (3 atoms): from 18 s (4,176 k-points) to 85 s (4,560 k-points) on 4 vCPUs, summing to 2.3 min.", "Together these used 1.9 vCPU-hours and 12 s of an H100.", "These runs were for 3 cuts of its faces together."]}}